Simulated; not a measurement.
{"formula": "NiPd5Au2", "space_group": "Pbam", "property": "plasma frequency and Fermi velocity", "method": {"name": "r²SCAN", "program": "The DFT code and BoltzTraP2 26.3.1", "known_error": "In our tests on 28 metals, its plasma frequencies missed the measured ones by 13% in the median and were mostly too high, most of all in the magnets Fe and FeSn, at 1.7 and 2.6 times the measured."}, "notes": ["BoltzTraP2 interpolated the bands from 2608 irreducible k-points. The sums over the Fermi surface are at 300 K, without spin–orbit coupling. The plasma frequency is Drude's, unscreened. All electrons are taken to have one mean free path λ, which isn't calculated. Correlations that make electrons heavier are left out.", "These are the figures of the magnetic order that is given, and can change much with that order.", "The remaining notes are on the crystal's structure and ground state.", "r²SCAN can give a metal moments that are too large, or that the real one lacks, and can choose the wrong order."], "values": {"plasma_frequency_eV": 4.51, "rms_fermi_velocity_1e5_m_per_s": 4.27, "resistivity_times_mean_free_path_1e-16_ohm_m2": 13.4, "lowest_plasma_frequency_eV": 4.09, "highest_plasma_frequency_eV": 4.85, "resistivity_times_mean_free_path_along_best_axis_1e-16_ohm_m2": 11.8, "resistivity_times_mean_free_path_along_worst_axis_1e-16_ohm_m2": 17.6, "spin_polarisation_of_current_percent": 36}, "structure": {"cell": {"a": 5.579, "b": 11.082, "c": 3.928}, "sites": [["Ni", "2a", 0, 0, 0], ["Pd", "2c", 0, 0.5, 0], ["Pd", "4g", -0.0006, 0.2449, 0], ["Pd", "4h", 0.2557, 0.6215, 0.5], ["Au", "4h", 0.2506, 0.8756, 0.5]], "relaxed_in": "r²SCAN", "starting_structure": "a calculated one from the Alexandria database"}, "ground_state": {"method": "r²SCAN", "program": "dft", "energy_above_hull_meV_per_atom": 24, "magnetic_order": "ferromagnetic"}, "notes_on_the_results": {"notes": ["The plasma frequency is 4.85 eV along a, 4.57 along c and 4.09 along b, with a root mean square of 4.51.", "The resistivity times λ is 11.8 × 10⁻¹⁶ Ω m² along c, 12.2 along a and 17.6 along b, with a harmonic mean of 13.4.", "The mean plasma frequency is 3.71 eV for the majority spin and 2.56 eV for the minority spin, which add in squares. In these sums the two spins have 0.30 and 0.35 states per eV and atom, with root-mean-square velocities of 5.18 and 3.30 × 10⁵ m/s. With one relaxation time, the current's spin polarisation is 36%, in favour of the majority spin."]}, "run_times": {"this_property": ["r²SCAN single point with band energies, 27 runs (16 atoms, 672 k-points, spin-polarised): from 1.7 min to 5.2 min (both of those: bands at 237 k-points) on 16 vCPUs, summing to 81 min.", "BoltzTraP2, band interpolation and Boltzmann transport, 5 runs (16 atoms): from 20 s (34 bands, 64 irreducible k-points) to 80 s (34 bands, 2,608 irreducible k-points) on 4 vCPUs, summing to 2.9 min.", "Together these used 22 vCPU-hours."]}}